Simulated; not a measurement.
{"formula": "Sr2YRhO6", "space_group": "P2_1/c", "property": "band gap", "method": {"name": "HSE06, without phonons or spin–orbit coupling", "program": "dft", "known_error": "In our one test on a magnet of a 4d or 5d metal HSE06's gap was about 2 eV wider than the measured one, and in 44 magnetic insulators of 3d metals it missed by 0.7 eV on average."}, "notes": ["The least direct gap is taken within one spin.", "HSE06's band edges were sought on its k-mesh, at points where the ground state's bands lie at or near their edges, and where its own levels pointed to a narrower gap. So a place that symmetry doesn't fix is usually taken from those bands, and is only rough.", "Coordinates of k are in the reciprocal axes of the conventional cell.", "The remaining notes are on the crystal's structure and ground state.", "Without a U, r²SCAN can turn an insulating oxide or halide with moments into a metal.", "r²SCAN can give a metal moments that are too large, or that the real one lacks, and can choose the wrong order."], "caution": "Some of these results are doubtful; see the notes after them.", "values": {"band_gap_eV": 0.94, "gap_type": "indirect", "valence_top_at": "near k = (0, 0.47, 0.02)", "conduction_bottom_at": "Γ", "least_direct_gap_eV": 1.25, "least_direct_gap_at": "near k = (0.01, 0.08, −0.17)"}, "structure": {"cell": {"a": 5.766, "b": 5.789, "c": 9.951, "beta": 124.95}, "sites": [["Sr", "4e", 0.2585, 0.0329, 0.7512], ["Y", "2a", 0, 0, 0], ["Rh", "2d", 0.5, 0, 0.5], ["O", "4e", 0.1967, 0.0145, 0.2661], ["O", "4e", 0.2684, 0.7011, 0.0361], ["O", "4e", 0.339, 0.23, 0.0376]], "relaxed_in": "r²SCAN", "starting_structure": "a calculated one from the Alexandria database"}, "ground_state": {"method": "r²SCAN", "program": "dft", "energy_above_hull_meV_per_atom": 0, "band_gap_eV": 0.0, "magnetic_order": "ferromagnetic"}, "notes_on_the_results": {"notes": ["Both edges belong to the minority spin.", "HSE06 can hold up moments and open a false gap in a compound of a 4d or 5d metal that is really a metal, as many ruthenates and molybdates are.", "The structure was relaxed as a metal's, since r²SCAN leaves it no gap.", "The remaining notes are on the crystal's structure and ground state.", "The ground state leaves out spin–orbit coupling, which is strong on Rh, and can change or remove the moments, and with them the order and any gap."]}, "run_times": {"this_property": ["HSE06 single point with band energies, 2 runs (20 atoms, 60 k-points, bands at 14 k-points, spin-polarised): 2.9 to 3.1 min each on 16 vCPUs (AMD EPYC).", "PBEsol+U single point, 6 runs (20 atoms, 8 k-points, spin-polarised): 8 to 18 s each on 4 vCPUs (AMD EPYC), summing to 69 s.", "PBEsol+U search for the lowest filling of the orbitals (20 atoms, 8 k-points, spin-polarised, light settings): 2.6 min on 4 vCPUs (AMD EPYC).", "Together these used 1.8 vCPU-hours."]}}